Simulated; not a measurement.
{"formula": "PdCuAuGa", "space_group": "Pmmm", "property": "plasma frequency and Fermi velocity", "method": {"name": "r²SCAN", "program": "The DFT code and BoltzTraP2 26.3.1", "known_error": "In our tests on 28 metals, its plasma frequencies missed the measured ones by 13% in the median and were mostly too high, most of all in the magnets Fe and FeSn, at 1.7 and 2.6 times the measured."}, "notes": ["BoltzTraP2 interpolated the bands from 1377 irreducible k-points. The sums over the Fermi surface are at 300 K, without spin–orbit coupling. The plasma frequency is Drude's, unscreened. All electrons are taken to have one mean free path λ, which isn't calculated. Correlations that make electrons heavier are left out."], "values": {"plasma_frequency_eV": 6.84, "rms_fermi_velocity_1e5_m_per_s": 7.88, "resistivity_times_mean_free_path_1e-16_ohm_m2": 8.87, "lowest_plasma_frequency_eV": 6.43, "highest_plasma_frequency_eV": 7.47, "resistivity_times_mean_free_path_along_best_axis_1e-16_ohm_m2": 8.25, "resistivity_times_mean_free_path_along_worst_axis_1e-16_ohm_m2": 9.88}, "structure": {"cell": {"a": 3.638, "b": 3.912, "c": 4.092}, "sites": [["Pd", "1a", 0, 0, 0], ["Cu", "1d", 0.5, 0, 0.5], ["Au", "1g", 0, 0.5, 0.5], ["Ga", "1f", 0.5, 0.5, 0]], "relaxed_in": "r²SCAN", "starting_structure": "a calculated one from the Alexandria database"}, "ground_state": {"method": "r²SCAN", "program": "dft", "energy_above_hull_meV_per_atom": 69, "magnetic_order": "none"}, "notes_on_the_results": {"notes": ["The plasma frequency is 7.47 eV along a, 6.57 along b and 6.43 along c, with a root mean square of 6.84. On their own k-mesh, these sums have 0.42 states per eV and atom at the Fermi level.", "The resistivity times λ is 8.25 × 10⁻¹⁶ Ω m² along a, 8.63 along c and 9.88 along b, with a harmonic mean of 8.87."]}, "run_times": {"this_property": ["r²SCAN single point with band energies, 4 runs (4 atoms, 720 k-points): from 7 s (bands at 205 k-points) to 16 s (bands at 320 k-points) on 4 vCPUs (AMD EPYC), summing to 46 s.", "r²SCAN single point with band energies (4 atoms, 720 k-points, bands at 1,377 k-points): 9 s on 16 vCPUs (AMD EPYC).", "BoltzTraP2, band interpolation and Boltzmann transport, 3 runs (4 atoms): from 8 s (2 bands, 205 irreducible k-points) to 17 s (3 bands, 1,377 irreducible k-points) on 4 vCPUs (AMD EPYC), summing to 35 s.", "Together these used 7.8 vCPU-minutes."]}}